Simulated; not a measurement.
{"formula": "BiIn2TeO8", "space_group": "Cmmm", "property": "orbital make-up of the electronic states", "method": {"name": "r²SCAN, with Löwdin's projections of the states", "program": "our DFT code", "known_error": "In our tests on 61 crystals, our DFT code and VASP agreed within 0.05 eV on a centre and 1 point on a share nine times in ten, but another choice of orbitals often changes a share by 10 to 60% of itself, and typically moves a centre by 0.1 eV, or by 0.3 for an early metal's d and 0.7 for a metal's p."}, "notes": ["Our DFT code projects the states on free atoms' orbitals, made orthogonal by Löwdin's method, and our own script averages over energy, so counts and shares are approximate.", "A shell's centre is the mean energy of the middle 80% of its filled states, over all its element's atoms, and its marks are the means around their 10% and 90% points. Its count includes its share of the bonds, so a formally empty shell has one too.", "What a shell has below the lowest energy that is counted, as in the 2s bands of N, O and F, is left out, so its count can be short.", "Densities of states are of both spins, and are converged to about 5%, except beside narrow peaks and in dips. Those at the Fermi level are averaged over about 0.1 eV, so beside a steep edge they take in its tail.", "The rest of the states lies in shells that aren't named, such as most elements' outer s, or in no orbital, as between the atoms.", "These states are calculated without spin–orbit coupling, which would split Bi 6p, In 5p and Te 5p.", "The remaining notes are on the crystal's structure and ground state.", "By the formula's charges, its Bi or Te has a partly filled s shell, so in the real crystal those ions may split into two valences and open a gap. In our tests BaBiO₃, SrBiO₃ and BiO₂ were metals with one Bi site, but had gaps in lower forms with two."], "structure": {"cell": {"a": 6.752, "b": 6.946, "c": 6.703}, "sites": [["Bi", "2a", 0, 0, 0], ["In", "4l", 0, 0.5, 0.2591], ["Te", "2d", 0, 0, 0.5], ["O", "4g", 0.315, 0, 0], ["O", "4h", 0.2867, 0, 0.5], ["O", "8n", 0, 0.1863, 0.2836]], "relaxed_in": "r²SCAN", "starting_structure": "a calculated one from the Alexandria database"}, "values": {"filled_shells": {"Bi 6s": {"electrons_per_atom": 1.5, "centre_eV": -9.02, "lower_mark_eV": -11.5, "upper_mark_eV": -0.7}, "Bi 6p": {"electrons_per_atom": 1.2, "centre_eV": -4.96, "lower_mark_eV": -6.6, "upper_mark_eV": -3.3}, "In 5s": {"electrons_per_atom": 0.5, "centre_eV": -6.19, "lower_mark_eV": -8.3, "upper_mark_eV": -3.9}, "In 5p": {"electrons_per_atom": 0.7, "centre_eV": -4.53, "lower_mark_eV": -7.4, "upper_mark_eV": -2.8}, "Te 5s": {"electrons_per_atom": 0.7, "centre_eV": -10.76, "lower_mark_eV": -12.6, "upper_mark_eV": -8.5}, "Te 5p": {"electrons_per_atom": 1.2, "centre_eV": -6.62, "lower_mark_eV": -7.5, "upper_mark_eV": -4.7}, "O 2p": {"electrons_per_atom": 4.9, "centre_eV": -3.51, "lower_mark_eV": -6.8, "upper_mark_eV": -1.8}}, "states_at_the_fermi_level_per_eV_per_atom": 0.11, "mean_states_per_eV_per_atom_in_ranges_from_the_fermi_level": {"−1.5 to 0 eV": 0.085, "−0.3 to 0 eV": 0.13, "0 to 0.3 eV": 0.11, "0 to 1.5 eV": 0.056}, "shares_at_the_fermi_level_percent": {"O 2p": 65, "Bi 6s": 24, "In 5p": 2, "In 5s": 1, "Bi 6p": 1, "Te 5s": 1, "the rest": 6}, "states_at_the_fermi_level_per_eV_per_atom_of_its_element": {"Bi 6s": 0.32, "Bi 6p": 0.011, "In 5s": 0.007, "In 5p": 0.013, "Te 5s": 0.009, "Te 5p": 0.001, "O 2p": 0.11}}, "ground_state": {"method": "r²SCAN", "program": "our DFT code", "energy_above_hull_meV_per_atom": 73, "magnetic_order": "none"}, "notes_on_the_results": {"notes": ["Energies are from the Fermi level, and states are counted down to −12 eV, or −17 for Bi 6s, In 5s and Te 5s. A shell may have gaps between its marks, so its centre is a mean and needn't be a level. Weight in a distant band can pull a mark far out, and the centre too.", "Within 1.5 eV of the Fermi level the density of states, per eV and atom and averaged over about 0.1 eV, is highest (0.40) at the lower end of that range. Within 1.5 eV of the Fermi level it is lowest (0.000) at +1.40 eV.", "The remaining notes are on the crystal's structure and ground state.", "The ground state's Fermi level lies about 0.8 eV below a gap of about 1.2 eV, with 1 hole between them for every 12 atoms."]}, "run_times": {"this_property": ["Our DFT code, r²SCAN single point with density of states (12 atoms, 384 k-points, 1,960-point k-mesh for the density of states): 22 s on 16 vCPUs (AMD EPYC)."]}}